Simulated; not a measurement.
{"formula": "BiTaO4", "space_group": "Pnna", "property": "doping limits", "method": {"name": "r²SCAN supercells of the charged native defects, at one k-point, corrected for their size, and set against HSE06's band edges", "program": "VASP 6.6.1, with our DFT code for the band edges and the permittivity, and pydefect 0.10.1 for the correction", "known_error": "Where two crystals' limits differed by 0.75 eV or more, the one with the lower value had reached the higher measured carrier density in 26 of 26 p-type pairs, mostly against three oxides, and 36 of 47 n-type ones, and in wide gaps the limits can be too hopeful by 0.7 eV or more."}, "notes": ["The limits are from vacancies of Bi, Ta and O; interstitial Bi, Ta and O; the antisites O on Ta, O on Bi, Ta on O, Ta on Bi, Bi on O and Bi on Ta. Net charges are in brackets, with any spin. With its electrons paired, each is taken at its usual charges, or, if it has none, at growing charges of both signs, up to one that is too great for it, and beyond 4 only as far as its ions' full charges lead. Unpaired electrons are tried where one of those states has a level for them. A listed state needn't be the defect's stable one anywhere in the gap, and at a high charge may include carriers that the host traps beside it. The supercell has 96 atoms, and its images lie 11.3 Å apart. There, at one mean-value k-point, away from Γ, VASP relaxed 100 defect structures with PBEsol, and then, with r²SCAN, each defect's best at each charge that it held. A relaxation stops, often at its first step in the second functional, once it is predicted to gain under 4 meV more in the first or 8 meV in the second, and that gain is counted. One that runs out of steps may have up to 50 meV left. The size correction (after Kumagai and Oba) uses a static permittivity of 30 to 112 by axis.", "A limit is the Fermi level at which the first of these native defects costs nothing, and says nothing of whether a dopant dissolves or is shallow.", "The remaining notes are on the crystal's structure and ground state.", "With spin–orbit coupling a gap in r²SCAN is usually too narrow, so it needn't be nearer the real one than the gap without."], "structure": {"cell": {"a": 5.66, "b": 11.801, "c": 4.985}, "sites": [["Bi", "4c", 0.25, 0, 0.2209], ["Ta", "4d", 0.6361, 0.25, 0.25], ["O", "8e", 0.0849, 0.0977, 0.9123], ["O", "8e", 0.1435, 0.6959, 0.0058]], "relaxed_in": "r²SCAN", "starting_structure": "a measured one from the Crystallography Open Database"}, "values": {"host_band_gap_eV": 4.45, "p_type_limit_above_valence_band_eV": 1.31, "n_type_limit_below_conduction_band_eV": 0.99, "growth_for_these_limits": "the best for each doping"}, "ground_state": {"method": "r²SCAN", "program": "our DFT code", "energy_above_hull_meV_per_atom": 0, "magnetic_order": "none"}, "notes_on_the_results": {"notes": ["Aligned by the mean electrostatic potential, HSE06's valence-band top lies 0.67 eV below r²SCAN's, and its conduction-band bottom 0.28 eV above r²SCAN's, whose gap is 3.50 eV with the supercell's settings. These values leave out spin–orbit coupling, which narrows the ground state's gap by 0.27 eV. HSE06 can make a gap this wide too narrow, and both limits too hopeful. In our tests the limits were up to 0.7 eV too hopeful in main-group oxides and nitrides, and the gaps fell shortest in salts, while those of titanates and a tantalate were about right. The chemical potentials are bounded by the crystal's competing phases, calculated in our DFT code with r²SCAN at 0 K, and by O₂ at 1000 K and 1 bar, with free energies from CODATA and the NIST-JANAF tables. Any lower form of its own formula is ignored.", "p-type limit: 1.31 eV, counted from the valence-band top into the gap. With the Fermi level there, the O vacancy (2+) costs nothing. This is in the growth that favours p-type doping most, with chemical potentials, counted from the elements at 0 K, of −1.63 eV for Bi, −8.53 eV for Ta and −1.10 eV for O, in equilibrium with O₂ gas at 1000 K and 1 bar and solid Bi₄Ta₂O₁₁ from the Materials Project.", "In that growth, with the Fermi level at the valence-band top, the formation energies, in the order in which the donors would pin it, are −2.63 eV for the O vacancy (2+), −6.08 eV for Bi on O (5+), −8.47 eV for Ta on O (7+), −6.00 eV for interstitial Ta (5+), −2.79 eV for interstitial Bi (3+), −3.70 eV for interstitial Bi (4+, spin 1/2), −4.48 eV for interstitial Bi (5+), −5.21 eV for Ta on O (6+, spin 1/2), −3.29 eV for Bi on O (4+, spin 1/2), −2.67 eV for interstitial Ta (4+, spin 1/2), −1.06 eV for Ta on Bi (2+), −1.03 eV for Bi on O (3+), −1.32 eV for Ta on O (5+), 0.37 eV for interstitial Bi (2+, spin 1/2), 1.75 eV for Ta on O (4+, spin 1/2), 2.44 eV for Bi on O (2+, spin 1/2), 4.62 eV for Ta on O (3+), 7.08 eV for O on Ta (3+), 2.69 eV for Ta on Bi (+, spin 1/2), 6.82 eV for Ta on O (2+, spin 1/2), 7.89 eV for O on Ta (2+, spin 1/2), 5.58 eV for Bi on O (+), 7.42 eV for O on Bi (+), 8.51 eV for O on Ta (+) and 9.77 eV for Ta on O (+). Around the O vacancy (2+), its 2 nearest Ta (at first 1.89 to 2.10 Å away) move by 0.2 to 0.5 Å outwards.", "n-type limit: 0.99 eV, counted from the conduction-band bottom into the gap. With the Fermi level there, the Bi vacancy (3−) costs nothing. This is in the growth that favours n-type doping most, with chemical potentials, counted from the elements at 0 K, of 0.00 eV for Bi, −4.69 eV for Ta and −2.47 eV for O, in equilibrium with elemental Bi and solid BiTa₇O₁₉ from the Materials Project.", "In that growth, with the Fermi level at the conduction-band bottom, the formation energies, in the order in which the acceptors would pin it, are −2.96 eV for the Bi vacancy (3−), −3.77 eV for O on Bi (5−), −2.44 eV for the Ta vacancy (5−), −0.91 eV for Bi on Ta (2−), −0.74 eV for interstitial O (2−), −1.06 eV for O on Bi (4−, spin 1/2), 0.80 eV for O on Ta (5−), 0.81 eV for the Ta vacancy (4−, spin 1/2), 0.84 eV for O on Bi (3−), 2.28 eV for Bi on O (3−), 3.33 eV for O on Ta (4−, spin 1/2), 5.25 eV for Ta on O (4−, spin 1/2), 1.41 eV for Bi on Ta (−, spin 1/2), 3.40 eV for O on Bi (2−, spin 1/2), 3.63 eV for Bi on O (2−, spin 1/2), 5.49 eV for O on Ta (3−), 1.88 eV for interstitial O (−, spin 1/2), 5.80 eV for Ta on O (3−), 6.60 eV for Ta on O (2−, spin 1/2), 7.91 eV for O on Ta (2−, spin 1/2), 4.58 eV for Bi on O (−), 6.44 eV for O on Bi (−), 7.45 eV for Ta on O (−, spin 1) and 11.13 eV for O on Ta (−). Around the Bi vacancy (3−), its 4 nearest O (at first 2.14 to 2.32 Å away) move about 0.1 Å outwards.", "O on Bi (3+) and O on Bi (2+) are left out, since each doesn't hold that charge here, and takes electrons from the valence band or from distant atoms. O on Ta (7−) and O on Ta (6−) are left out, since each doesn't hold that charge here, and gives electrons to the conduction band or to distant atoms. Whether a defect holds a charge was tested only in PBEsol or r²SCAN, so a state that is left out might be held with the Fermi level between r²SCAN's band edge and HSE06's. A hole or an electron in a wide orbital that is made of a band's own states is taken to move with that band's edge from r²SCAN to HSE06. The formation energies above include that change, which is 1.34 eV for O on Bi (+).", "The remaining notes are on the crystal's structure and ground state.", "Without spin–orbit coupling, a wide gap in r²SCAN of an oxide of Bi is typically within about 10% of the measured edge of absorption."]}, "run_times": {"this_property": ["Our DFT code, r²SCAN single point (24 atoms, 24 k-points): 12 s on 4 vCPUs (AMD EPYC).", "Our DFT code, HSE06 single point with band energies (24 atoms, 18 k-points, bands at 3 k-points): 68 s on 16 vCPUs (AMD EPYC).", "Our DFT code, r²SCAN single point with band energies (24 atoms, 64 k-points, bands at 4 k-points): 22 s on 4 vCPUs (AMD EPYC).", "Our DFT code, r²SCAN DFPT Γ-point phonons, permittivity and Born charges with their ground state (24 atoms, 24 k-points, further k-points of its own for the field's response): 68 s on 16 vCPUs (AMD EPYC).", "Our DFT code, r²SCAN DFPT Γ-point phonons with their ground state (24 atoms, 120 k-points): 2.3 min on 16 vCPUs (AMD EPYC).", "pydefect, finite-size charge corrections, 151 runs: 2 to 4 s each on 4 vCPUs, summing to 7.0 min.", "Its runs, timed or not, include those on the perfect crystal, and any on an element, but not those behind its hull of competing phases."]}}